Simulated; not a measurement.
{"material": "amorphous Si₆₇Al₂₄Ba₉ oxynitride with 48% N", "family": "silicate glasses and oxynitrides", "design": {"base": "Si", "second": "Al", "second_percent": 24, "third": "Ba", "third_percent": 9, "fourth": null, "fourth_percent": 0, "nitrogen": 48}, "nominal_atomic_percent": {"Al": 9.82, "Ba": 3.68, "N": 28.36, "O": 30.72, "Si": 27.42}, "method": "One cell of this glass, which learned potentials quenched from the melt and DFT then relaxed. One cell's values scatter about the glass's. Springs kept the hot anions from pairing. So fast a quench leaves more disorder than a real glass has, and the composition may really crystallise or unmix. VASP then calculated the cells in r²SCAN+rVV10 at one k-point, without spin. A cell counts as relaxed if no force is over 0.15 eV/Å. A learned potential proposes how the ions follow a strain or a field, and directions in which it slides are pinned. That can leave one cell's modulus a fifth too high. The moduli are Voigt's averages, an upper bound. Neighbours are counted within 1.32 times the cation's usual distance to its three nearest anions, and their means are over the cations. The mean bond length averages each kind of bond's median. The formation energy is from the elements' crystals and molecules, whose runs had their own cutoff and k-meshes, with no correction. The electrons' responses are plain r²SCAN's. The spectrum is of independent electrons on a finer mesh, with the empty bands raised by HSE06's shift. Tauc's line is fitted where α is 30,000 to 200,000 per cm, and no gap is given where it ends well below the cells' lowest transitions. The index is at 633 nm, from ε∞ in a finite field, with that spectrum's dispersion.", "check_against_measurements": {"summary": "Against measurements on dense films and bulk glasses of oxides and oxynitrides, this method's mean error, and its root-mean-square error in a change, were: density 1% low and 5% (45 cases); Young's modulus 18% low and 21% (29 cases); index 1% high and 3% (34 cases); dielectric constant κ 3% low and 37% (76 cases); Tauc gap 13% low and 23% (31 cases, and 1 with no value). Over amorphous materials of all sorts, they were 1% high and 2% for 50 bond lengths, and 1% high and 13% for 53 coordination numbers. No formation energy or thermal conductivity was compared.", "properties": {"density": {"bar": "met", "least_change_taken_as_resolved": "12%"}, "Young's modulus": {"bar": "missed, with an error in a change of 21% (23% among films), against a bar of 11% and 64% for predicting no change", "least_change_taken_as_resolved": "26%"}, "refractive index": {"bar": "missed, with an error in a change of 4.1% among films, against a bar of 3.5% and 19% for predicting no change", "least_change_taken_as_resolved": "7%"}, "dielectric constant κ": {"bar": "missed, with an error in a change of 37% (45% among films), against a bar of 15% and 90% for predicting no change", "least_change_taken_as_resolved": "45%"}, "Tauc gap": {"bar": "missed, with an error in a change of 23%, against a bar of 9% and 39% for predicting no change", "least_change_taken_as_resolved": "26%"}, "mean bond length": {"bar": "missed, with an error in a change of 2.7% among films, against a bar of 2% and 22% for predicting no change", "least_change_taken_as_resolved": "4%"}, "mean coordination number": {"bar": "missed, with an error in a change of 13% (15% among films), against a bar of 10% and 69% for predicting no change", "least_change_taken_as_resolved": "17%"}}}, "atoms_in_the_cell": {"Al": 10, "Ba": 4, "N": 30, "O": 32, "Si": 29}, "density_g_per_cm3": 3.161, "youngs_modulus_gpa": 125.132, "mean_coordination": 4.442, "mean_bond_length_angstrom": 1.946, "formation_energy_ev_per_atom": -2.096, "bulk_modulus_gpa": 74.26, "shear_modulus_gpa": 51.319, "failures": [], "structure_from_the_learned_potential": {"cubic_cell_side_angstrom": 11.068, "positions_angstrom": {"Al": [[4.129, 8.779, 2.891], [5.026, 2.798, 5.321], [4.767, 5.561, 10.73], [8.822, 0.312, 5.464], [1.311, 9.822, 8.666], [1.73, 6.896, 7.142], [9.584, 0.164, 0.625], [4.553, 2.727, 8.93], [3.971, 2.465, 0.572], [9.193, 8.449, 9.757]], "Ba": [[8.79, 4.399, 4.626], [1.56, 2.983, 3.545], [1.45, 4.597, 10.599], [0.583, 9.566, 4.546]], "N": [[7.338, 3.308, 1.589], [8.092, 1.093, 10.852], [3.506, 6.42, 0.824], [6.602, 0.078, 8.722], [2.493, 7.872, 3.049], [8.97, 3.762, 10.286], [3.128, 10.194, 9.106], [9.567, 9.225, 0.353], [9.786, 1.946, 1.498], [10.08, 7.827, 2.82], [7.6, 5.908, 2.866], [9.355, 6.606, 9.46], [0.86, 7.507, 0.75], [2.281, 6.356, 5.471], [5.002, 1.939, 7.14], [4.091, 1.366, 4.723], [0.245, 5.885, 7.504], [2.452, 0.156, 2.861], [9.72, 10.621, 2.447], [1.889, 8.763, 7.265], [3.62, 5.367, 3.607], [5.071, 1.428, 10.261], [5.053, 10.314, 3.01], [7.494, 8.935, 2.449], [9.282, 4.431, 7.558], [2.859, 1.983, 9.144], [0.813, 5.633, 2.912], [7.297, 0.797, 2.711], [0.551, 0.437, 8.682], [5.298, 7.419, 2.838]], "O": [[4.89, 6.085, 6.423], [7.485, 8.675, 9.512], [8.935, 9.604, 5.181], [9.03, 7.265, 6.768], [4.051, 10.381, 6.512], [9.286, 1.583, 4.3], [10.281, 0.336, 6.408], [5.414, 5.054, 1.39], [2.582, 3.231, 1.191], [0.15, 8.834, 9.578], [2.224, 1.289, 6.663], [0.764, 3.17, 8.029], [7.264, 7.559, 4.83], [4.388, 3.891, 10.293], [5.379, 6.106, 9.199], [3.057, 0.641, 0.343], [0.873, 10.33, 0.633], [3.79, 3.917, 5.751], [7.154, 9.149, 6.92], [3.144, 9.176, 1.058], [6.299, 3.067, 4.126], [0.056, 3.806, 5.533], [10.036, 5.637, 0.884], [4.855, 1.867, 2.184], [7.446, 0.979, 6.294], [9.348, 1.814, 8.352], [7.064, 2.822, 8.328], [9.158, 10.162, 8.464], [6.233, 10.464, 0.54], [4.63, 8.234, 7.844], [7.468, 5.691, 0.161], [2.958, 6.201, 8.246]], "Si": [[8.991, 5.488, 10.681], [6.541, 0.499, 10.43], [6.445, 2.28, 2.683], [4.421, 6.074, 2.3], [8.137, 8.374, 5.89], [10.088, 0.429, 7.991], [2.086, 6.329, 3.768], [9.671, 6.155, 7.85], [2.447, 7.651, 1.316], [9.054, 1.045, 2.803], [3.479, 9.336, 7.645], [3.77, 0.883, 6.301], [2.338, 10.631, 1.318], [1.554, 1.728, 8.115], [10.878, 6.62, 1.994], [11.037, 4.242, 7.044], [7.077, 5.026, 1.607], [8.658, 3.245, 8.647], [9.178, 9.038, 2.144], [4.049, 0.59, 3.246], [3.548, 0.565, 9.83], [3.748, 5.484, 5.378], [7.47, 9.759, 8.362], [6.963, 7.432, 3.208], [8.553, 2.59, 0.497], [6.543, 10.355, 2.174], [0.176, 8.915, 0.144], [6.597, 1.378, 7.583], [4.507, 6.619, 7.951]]}}, "structure_relaxed_by_dft": {"cubic_cell_side_angstrom": 11.046, "positions_angstrom": {"Al": [[4.107, 8.768, 2.875], [5.026, 2.807, 5.319], [4.762, 5.551, 10.705], [8.807, 0.324, 5.447], [1.304, 9.807, 8.648], [1.729, 6.888, 7.133], [9.585, 0.153, 0.632], [4.547, 2.728, 8.91], [3.976, 2.472, 0.575], [9.163, 8.436, 9.732]], "Ba": [[8.786, 4.429, 4.613], [1.57, 2.98, 3.542], [1.436, 4.593, 10.56], [0.584, 9.512, 4.561]], "N": [[7.329, 3.292, 1.579], [8.089, 1.074, 10.831], [3.506, 6.406, 0.816], [6.581, 0.076, 8.706], [2.477, 7.852, 3.036], [8.961, 3.746, 10.255], [3.118, 10.177, 9.095], [9.547, 9.202, 0.359], [9.788, 1.941, 1.492], [10.071, 7.801, 2.824], [7.575, 5.897, 2.85], [9.334, 6.591, 9.439], [0.855, 7.479, 0.736], [2.275, 6.348, 5.463], [4.983, 1.936, 7.137], [4.084, 1.379, 4.713], [0.239, 5.887, 7.478], [2.441, 0.144, 2.872], [9.726, 10.596, 2.458], [1.887, 8.754, 7.246], [3.612, 5.346, 3.603], [5.065, 1.433, 10.248], [5.046, 10.294, 3.016], [7.484, 8.915, 2.45], [9.26, 4.427, 7.539], [2.855, 1.977, 9.125], [0.815, 5.609, 2.902], [7.296, 0.792, 2.714], [0.539, 0.443, 8.681], [5.277, 7.405, 2.817]], "O": [[4.897, 6.09, 6.403], [7.452, 8.653, 9.5], [8.898, 9.594, 5.161], [9.013, 7.272, 6.752], [4.043, 10.371, 6.499], [9.282, 1.601, 4.295], [10.273, 0.316, 6.39], [5.402, 5.027, 1.383], [2.578, 3.232, 1.187], [0.139, 8.813, 9.546], [2.207, 1.293, 6.648], [0.755, 3.176, 8.028], [7.241, 7.526, 4.82], [4.382, 3.887, 10.269], [5.389, 6.099, 9.181], [3.047, 0.647, 0.356], [0.877, 10.3, 0.621], [3.792, 3.918, 5.773], [7.11, 9.127, 6.898], [3.149, 9.158, 1.061], [6.295, 3.072, 4.121], [0.062, 3.794, 5.521], [10.009, 5.616, 0.887], [4.853, 1.87, 2.183], [7.428, 0.979, 6.279], [9.311, 1.805, 8.304], [7.036, 2.821, 8.323], [9.13, 10.126, 8.436], [6.21, 10.443, 0.545], [4.626, 8.229, 7.837], [7.45, 5.672, 0.146], [2.961, 6.185, 8.232]], "Si": [[8.978, 5.469, 10.651], [6.532, 0.494, 10.415], [6.447, 2.274, 2.684], [4.415, 6.049, 2.293], [8.102, 8.362, 5.87], [10.064, 0.421, 7.974], [2.082, 6.312, 3.763], [9.643, 6.15, 7.83], [2.438, 7.628, 1.306], [9.057, 1.045, 2.802], [3.473, 9.326, 7.635], [3.757, 0.895, 6.29], [2.332, 10.61, 1.323], [1.541, 1.728, 8.107], [10.86, 6.595, 1.988], [11.014, 4.243, 7.03], [7.065, 5.006, 1.593], [8.636, 3.24, 8.622], [9.165, 9.016, 2.157], [4.042, 0.587, 3.245], [3.547, 0.568, 9.823], [3.742, 5.478, 5.371], [7.43, 9.73, 8.343], [6.937, 7.415, 3.194], [8.548, 2.574, 0.488], [6.533, 10.334, 2.177], [0.17, 8.889, 0.136], [6.577, 1.373, 7.572], [4.513, 6.611, 7.936]]}}, "run_times": ["melt and quench on the learned potential PET-MAD-S 1.6 (with VASP's single points, to correct its pressure), 6 runs (98 to 105 atoms): 6,285 to 7,640 s each on 4 vCPUs (AMD EPYC).", "r²SCAN+rVV10 relaxation in VASP, 6 runs (98 to 105 atoms): 227 to 2,276 s each on 16 vCPUs (AMD EPYC, Intel Xeon).", "r²SCAN response to a field in VASP, 3 runs (100 to 105 atoms): 607 to 955 s each on 16 vCPUs (Intel Xeon).", "r²SCAN+rVV10 force constants in VASP, 3 runs (100 to 105 atoms): 433 to 787 s each on 16 vCPUs (AMD EPYC, Intel Xeon).", "r²SCAN+rVV10 elastic constants in VASP, 5 runs (98 to 105 atoms): 565 to 1,068 s each on 16 vCPUs (AMD EPYC, Intel Xeon).", "HSE06 levels in VASP, 3 runs (100 to 105 atoms): 139 to 230 s each on 16 vCPUs (AMD EPYC, Intel Xeon).", "r²SCAN optical spectrum in VASP, 3 runs (100 to 105 atoms): 478 to 577 s each on 16 vCPUs (AMD EPYC).", "r²SCAN response to a field in VASP (again, by damped steps, as the Born charges had missed their sum rule) (105 atoms): 2,264 s on 16 vCPUs (AMD EPYC)."]}